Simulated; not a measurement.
{"formula": "YMg2Cu2", "space_group": "P2_1/m", "property": "plasma frequency and Fermi velocity", "method": {"name": "r²SCAN", "program": "The DFT code and BoltzTraP2 26.3.1", "known_error": "In our tests on 28 metals, its plasma frequencies missed the measured ones by 13% in the median and were mostly too high, most of all in the magnets Fe and FeSn, at 1.7 and 2.6 times the measured."}, "notes": ["BoltzTraP2 interpolated the bands from 5790 irreducible k-points. The sums over the Fermi surface are at 300 K, without spin–orbit coupling. The plasma frequency is Drude's, unscreened. All electrons are taken to have one mean free path λ, which isn't calculated. Correlations that make electrons heavier are left out."], "values": {"plasma_frequency_eV": 3.99, "rms_fermi_velocity_1e5_m_per_s": 5.04, "resistivity_times_mean_free_path_1e-16_ohm_m2": 16.9, "lowest_plasma_frequency_eV": 3.57, "highest_plasma_frequency_eV": 4.38, "resistivity_times_mean_free_path_along_best_axis_1e-16_ohm_m2": 14.7, "resistivity_times_mean_free_path_along_worst_axis_1e-16_ohm_m2": 21.2}, "structure": {"cell": {"a": 5.175, "b": 4.557, "c": 8.704, "beta": 106.07}, "sites": [["Y", "2e", 0.2197, 0.25, 0.2599], ["Mg", "2e", 0.2095, 0.25, 0.6364], ["Mg", "2e", 0.6438, 0.25, 0.9904], ["Cu", "2e", 0.0881, 0.25, 0.9161], ["Cu", "2e", 0.6533, 0.25, 0.5349]], "relaxed_in": "r²SCAN", "starting_structure": "a calculated one from the Alexandria database"}, "ground_state": {"method": "r²SCAN", "program": "dft", "energy_above_hull_meV_per_atom": 69, "magnetic_order": "none"}, "notes_on_the_results": {"notes": ["The plasma frequency is 4.38 eV along b, 3.98 at 4° from a and 3.57 at 4° from the normal to the ab plane, with a root mean square of 3.99. On their own k-mesh, these sums have 0.47 states per eV and atom at the Fermi level.", "The resistivity times λ is 14.7 × 10⁻¹⁶ Ω m² along b, 16.0 at 3° from a and 21.2 at 3° from the normal to the ab plane, with a harmonic mean of 16.9."]}, "run_times": {"this_property": ["r²SCAN single point with band energies, 14 runs (10 atoms, 252 k-points): from 21 s (bands at 320 k-points) to 61 s (bands at 748 k-points) on 16 vCPUs (Intel Xeon), summing to 7.7 min.", "BoltzTraP2, band interpolation and Boltzmann transport, 4 runs (10 atoms, 7 bands): from 4 s (112 irreducible k-points) to 19 s (2,111 irreducible k-points) on 4 vCPUs (Intel Xeon), summing to 34 s.", "BoltzTraP2, band interpolation and Boltzmann transport (10 atoms, 7 bands, 5,790 irreducible k-points): 87 s on 32 vCPUs (AMD EPYC).", "Together these used 2.9 vCPU-hours."]}}